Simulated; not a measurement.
{"formula": "Ag2S2O7", "space_group": "P-1", "property": "spin–orbit splittings at the band edges", "method": {"name": "r²SCAN with spin–orbit coupling", "program": "dft", "known_error": "In our tests on 11 semiconductors with no atom heavier than tellurium, r²SCAN's split-off energies were typically 5% under the measured ones (in Carrier and Wei, arXiv:cond-mat/0403409), while its gaps are usually too narrow, and its spin splittings have had only one test against measurement (Sakano et al., arXiv:1205.3005)."}, "notes": ["The bands, and so the gap, were made self-consistent with spin–orbit coupling, with no atom moved.", "The crystal has an inversion, which with time reversal keeps every level twofold, so no band's spins are split.", "Coordinates of k are in the reciprocal axes of the conventional cell.", "The remaining notes are on the crystal's structure and ground state.", "r²SCAN puts Cu's and Ag's filled d levels too high, so such a compound's gap is typically 0.8 to 1.5 eV too narrow, and can close."], "structure": {"cell": {"a": 6.781, "b": 6.818, "c": 6.925, "alpha": 87.11, "beta": 63.39, "gamma": 85.09}, "sites": [["Ag", "2i", 0.2022, 0.3804, 0.2889], ["Ag", "2i", 0.2048, 0.8698, 0.9329], ["S", "2i", 0.2895, 0.376, 0.777], ["S", "2i", 0.3012, 0.8765, 0.3793], ["O", "2i", 0.1432, 0.9024, 0.603], ["O", "2i", 0.1611, 0.4406, 0.6631], ["O", "2i", 0.1806, 0.2392, 0.9577], ["O", "2i", 0.2372, 0.7498, 0.2574], ["O", "2i", 0.3835, 0.5314, 0.8378], ["O", "2i", 0.3942, 0.0555, 0.2632], ["O", "2i", 0.4932, 0.2485, 0.5908]], "relaxed_in": "r²SCAN", "starting_structure": "a calculated one from the Materials Project"}, "values": {"r²SCAN_gap_without_the_coupling_eV": 2.99, "r²SCAN_gap_with_the_coupling_eV": 2.94, "valence_top_at": "zone-boundary point k = (0.5, 0, 0.5)", "conduction_bottom_at": "Γ", "valence_spin_splitting_meV": 0, "valence_spin_splitting_coefficient_α_eV_Å": 0, "conduction_spin_splitting_meV": 0, "conduction_spin_splitting_coefficient_α_eV_Å": 0}, "ground_state": {"method": "r²SCAN", "program": "dft", "energy_above_hull_meV_per_atom": 0, "magnetic_order": "none"}, "notes_on_the_results": {"notes": ["Without the coupling, neither edge is a threefold level that lies clear of the other bands, so no split-off energy is given."]}, "run_times": {"this_property": ["r²SCAN+SOC single point with band energies (22 atoms, 36 k-points, with a search for the band edges): 6.2 min on 16 vCPUs (AMD EPYC)."]}}